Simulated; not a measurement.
{"formula": "La6RhPd3", "space_group": "P2_1/c", "property": "orbital make-up of the electronic states", "method": {"name": "r²SCAN, with Löwdin's projections of the states", "program": "our DFT code", "known_error": "In our tests on 61 crystals, our DFT code and VASP agreed within 0.05 eV on a centre and 1 point on a share nine times in ten, but another choice of orbitals often changes a share by 10 to 60% of itself, and typically moves a centre by 0.1 eV, or by 0.3 for an early metal's d and 0.7 for a metal's p."}, "notes": ["Our DFT code projects the states on free atoms' orbitals, made orthogonal by Löwdin's method, and our own script averages over energy, so counts and shares are approximate.", "A shell's centre is the mean energy of the middle 80% of its filled states, over all its element's atoms, and its marks are the means around their 10% and 90% points. Its count includes its share of the bonds, so a formally empty shell has one too.", "Energies are from the Fermi level, and states are counted down to −12 eV, or −17 for La 5d. A shell may have gaps between its marks, so its centre is a mean and needn't be a level. Weight in a distant band can pull a mark far out, and the centre too.", "Densities of states are of both spins, and are converged to about 5%, except beside narrow peaks and in dips. Those at the Fermi level are averaged over about 0.1 eV, so beside a steep edge they take in its tail.", "The rest of the states lies in shells that aren't named, such as most elements' outer s, or in no orbital, as between the atoms. Most metals' empty p shells aren't projected on, so their neighbours' counts and shares take in part of that weight.", "The d shell of La is wide enough to take in part of the neighbours' states, so its weight in the filled states and at the Fermi level can be too high.", "The f shell of La is empty in the free atom, so its count is mixed in from other states, and its weight in the filled states and at the Fermi level depends much on the projection."], "structure": {"cell": {"a": 7.095, "b": 7.765, "c": 12.937, "beta": 122.24}, "sites": [["La", "4e", 0.0874, 0.0579, 0.2447], ["La", "4e", 0.2527, 0.6826, 0.0837], ["La", "4e", 0.3945, 0.1755, 0.0755], ["Rh", "2a", 0, 0, 0], ["Pd", "2d", 0.5, 0, 0.5], ["Pd", "4e", 0.3091, 0.1097, 0.7591]], "relaxed_in": "r²SCAN", "starting_structure": "a calculated one from the Alexandria database"}, "values": {"filled_shells": {"La 5d": {"electrons_per_atom": 2.0, "centre_eV": -1.88, "lower_mark_eV": -3.8, "upper_mark_eV": -0.3}, "La 4f": {"electrons_per_atom": 0.2, "centre_eV": -2.21, "lower_mark_eV": -3.8, "upper_mark_eV": -0.2}, "Rh 4d": {"electrons_per_atom": 8.3, "centre_eV": -3.01, "lower_mark_eV": -3.6, "upper_mark_eV": -2.5}, "Pd 4d": {"electrons_per_atom": 9.2, "centre_eV": -3.57, "lower_mark_eV": -4.1, "upper_mark_eV": -3.0}}, "states_at_the_fermi_level_per_eV_per_atom": 0.87, "mean_states_per_eV_per_atom_in_ranges_from_the_fermi_level": {"−1.5 to 0 eV": 0.6, "−0.3 to 0 eV": 0.68, "0 to 0.3 eV": 1.16, "0 to 1.5 eV": 1.49}, "shares_at_the_fermi_level_percent": {"La 5d": 74, "La 4f": 7, "Pd 4d": 3, "Rh 4d": 2, "the rest": 15}, "states_at_the_fermi_level_per_eV_per_atom_of_its_element": {"La 5d": 1.07, "La 4f": 0.1, "Rh 4d": 0.14, "Pd 4d": 0.089}}, "ground_state": {"method": "r²SCAN", "program": "our DFT code", "energy_above_hull_meV_per_atom": 60, "magnetic_order": "none"}, "notes_on_the_results": {"notes": ["Within 1.5 eV of the Fermi level the density of states, per eV and atom and averaged over about 0.1 eV, is highest (1.95) at the upper end of that range. Within 1.5 eV of the Fermi level it is lowest (0.26) at the lower end of that range."]}, "run_times": {"this_property": ["Our DFT code, r²SCAN single point with density of states (20 atoms, 100 k-points, 540-point k-mesh for the density of states): 4.0 min on 16 vCPUs (Intel Xeon)."]}}